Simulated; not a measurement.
{"formula": "Ba2Cu2AmNbO8", "space_group": "P4/mmm", "property": "altermagnetism and spin splitting", "method": {"name": "r²SCAN+U (U = 3 eV on Cu)", "program": "dft", "known_error": "Its classing of a given order agreed with a second analysis for all 137 antiferromagnets in our tests, so it is as sure as the calculated order and structure."}, "notes": ["These values belong to the calculated collinear order, which may well not be the real one, and another order would have others.", "The values leave out spin–orbit coupling.", "The remaining notes are on the crystal's structure and ground state.", "Nearly all the compounds of Am from which the hull is built are copies of like elements' compounds, so a missing competing phase is likelier than usual.", "A partly filled 5f shell has several states in r²SCAN, and a calculation can end in one that is up to 0.1 eV per atom above the lowest, with another gap and another ranking of the magnetic orders. In our tests against measurement, r²SCAN bound trivalent americium too weakly, by about 0.8 eV for each Am atom, and tetravalent by 0.4. So it can make americium divalent where it really isn't.", "The moments on americium are the spins alone, without the orbital moment. In trivalent americium, the usual kind, the orbital moment cancels the spin, so americium may really have no moment.", "r²SCAN puts the filled 5f levels of americium too high and the empty ones too low, so the real gap may be much wider than r²SCAN's, as it was by 1.5 to 2 eV in our tests of three dioxides.", "With spin–orbit coupling a gap in r²SCAN+U is usually too narrow, so it needn't be nearer the real one than the gap without.", "r²SCAN+U can choose the wrong magnetic order, or give one to a crystal that really has none."], "structure": {"cell": {"a": 3.963, "c": 11.927}, "sites": [["Ba", "2g", 0, 0, 0.3037], ["Cu", "2h", 0.5, 0.5, 0.1381], ["Am", "1a", 0, 0, 0], ["Nb", "1d", 0.5, 0.5, 0.5], ["O", "2e", 0, 0.5, 0.5], ["O", "2h", 0.5, 0.5, 0.3356], ["O", "4i", 0, 0.5, 0.1233]], "relaxed_in": "r²SCAN+U (U = 3 eV on Cu)", "starting_structure": "a guess, made by putting other elements into another crystal's structure, with its cell estimated from like compounds, by learned potentials and a fit to DFT's volumes"}, "values": {"is_altermagnet": false, "largest_spin_moment_within_a_sphere_μB": 5.44}, "ground_state": {"method": "r²SCAN+U", "program": "dft", "energy_above_hull_meV_per_atom": 23, "magnetic_order": "antiferromagnetic"}, "notes_on_the_results": {"notes": ["In the calculated order, spins are opposed in half of the Am–Cu pairs at 3.25 Å and in none of the Cu–Cu pairs at 3.29 Å. The real crystal's pattern can be another.", "It isn't an altermagnet, since a translation takes one spin's atoms to the other's, which makes the two spins' bands the same at every k-point. None of the orders that were searched is one."]}}